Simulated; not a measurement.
{"formula": "Zr2Ni2Si", "space_group": "C2/c", "property": "optical response and colour of a metal", "method": {"name": "r²SCAN", "program": "dft", "known_error": "In our tests on 21 metals, its reflectance near 633 nm missed the measured one by 4 percentage points in the median, but by 19 to 28 in copper, TiN and AuAl₂, and in an earlier test by 38 in VN."}, "notes": ["The spectrum is that of independent particles, without local fields or spin–orbit coupling. The free electrons' damping isn't calculated, but taken as 0.1 eV. The transitions between bands are smeared by 0.1 eV, and their lifetimes, which would smooth peaks and dips, are left out.", "A reflectance is a flat surface's at normal incidence, and the colour is that of its mirror reflection in daylight. They and ε are means over polarisations. The film is free-standing and has that mean ε, and the sunlight is AM1.5G. The sphere is far smaller than the wavelength, and a value for a range is a mean over photon energy.", "The lowest plasmon is taken as the first energy at which ε₁ rises through zero with an ε₂ under 2, or under 5 if that zero is sharp. The strongest peak of energy loss can lie far higher. Over 8 eV ε₁ often grazes zero, so the plasmon can be many eV wide, and another zero could have counted. Its energy hasn't been tested against measurement."], "values": {"unscreened_plasma_energy_of_free_electrons_eV": 3.0, "least_unscreened_plasma_energy_over_polarisations_eV": 2.64, "polarisation_of_plasmon_and_onset": "in the direction in which the crystal conducts best", "lowest_plasmon_eV": 16.9, "interband_onset_eV": null, "reflectance_percent": {"450 nm": 47, "550 nm": 49, "633 nm": 56, "650 nm": 57}, "permittivity_at_633_nm": {"ε1": -3.2, "ε2": 17}, "interband_ε2": {"0.5 eV": 91, "0.75 eV": 55, "1 eV": 40, "1.25 eV": 31, "1.5 eV": 27, "2 eV": 16, "3 eV": 13, "5 eV": 9.4}, "plasmonic_quality_−ε1/ε2_at_633_nm": 0.19, "colour_CIELAB": {"L*": 76, "a*": 4, "b*": 4, "C*": 5}, "sunlight_absorbed_by_an_opaque_piece_percent": 41, "daylight_through_a_10_nm_film_percent": 29, "width_of_hyperbolic_range_eV": 0.0, "absorption_of_a_small_sphere_in_water_um2_per_um3": {"400 to 700 nm": 17, "700 to 1350 nm": 4.9}, "mean_interband_ε2_from_800_to_2500_nm": 45}, "structure": {"cell": {"a": 8.777, "b": 5.121, "c": 7.03, "beta": 103.04}, "sites": [["Zr", "8f", 0.1487, 0.1272, 0.1465], ["Ni", "8f", 0.1313, 0.3754, 0.5004], ["Si", "4e", 0, 0.6611, 0.25]], "relaxed_in": "r²SCAN", "starting_structure": "a calculated one from the Alexandria database"}, "ground_state": {"method": "r²SCAN", "program": "dft", "energy_above_hull_meV_per_atom": 67, "magnetic_order": "none"}, "notes_on_the_results": {"notes": ["The free electrons' plasma energy is 3.00 eV (3.5 at 28° from c, 2.8 along b and 2.6 at 41° from a). The plasmon is given for light polarised in the direction in which the crystal conducts best. That polarisation's ε₁ first rises through zero at 2.89 eV, but with an ε₂ of 13 that is too damped to count as a plasmon. The lowest zero that is sharp, or has little loss, is the plasmon at 16.90 eV.", "For light polarised in the direction in which the crystal conducts best, the ε₂ of the transitions between bands is already over 1 at 0.3 eV, the lowest energy that is looked at, so no onset is given. A clear window, in which it stays under 1 just above the plasmon, is looked for only where the plasmon lies under 5 eV.", "The absorption of a small sphere of it in water has no strong, clear peak between 0.5 and 5 eV, but rises to 49 μm² per μm³ by 5 eV. The sphere's plasmon needs ε₁ near −3.5 and a small ε₂.", "From 3.29 eV to 5.36 eV, ε₁ is negative for one polarisation and positive for another, and that is the widest of several such stretches. But to count as hyperbolic it has to be larger in size than ε₂ in both, and no such range is 0.05 eV wide. Within that stretch it comes nearest at 3.80 eV, where ε is −1.6 + 12i at 13° from a and 1.4 + 11i along b."]}, "run_times": {"this_property": ["r²SCAN single point with independent-particle optics (10 atoms, 405 k-points, 153 bands, k·p interpolation between the k-points): 60 s on 16 vCPUs (AMD EPYC)."]}}